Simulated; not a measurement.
{"formula": "NaSbF4", "space_group": "P2_1/c", "property": "large polarons", "method": {"name": "r²SCAN+rVV10, by Fröhlich's model and Feynman's solution of it, from the band masses, the Born charges and the vibrations at Γ, with the response to a field in r²SCAN", "program": "dft", "known_error": "In our tests on six simple semiconductors and halides, the electrons' coupling lay within 20% of the value that follows from measurements in five (listed by Devreese, arXiv:cond-mat/0004497) and was half of it in CuCl (whose measured phonon we took from memory), and holes, edges of d or f bands and compounds of Pb, Bi or Po weren't tested."}, "notes": ["Spin–orbit coupling is left out. Where an edge is made of the levels of Sb, other than s levels, it can change that carrier's mass severalfold, and the other values change with the mass.", "Masses are in electron masses, at the polar phonons' energy from each band edge, and α is the Fröhlich coupling. The model leaves out short-range forces, which can trap a carrier whatever its α.", "Here k is in the reciprocal vectors of the cell that is given.", "The remaining notes are on the crystal's structure and ground state.", "The gap of a halide in r²SCAN+rVV10 is typically 25 to 35% too narrow, by our tests."], "caution": "The crystal's structure or ground state is in some doubt; see the notes after the results.", "structure": {"cell": {"a": 7.87, "b": 5.316, "c": 8.486, "beta": 97.54}, "sites": [["Na", "4e", 0.1221, 0.2203, 0.1478], ["Sb", "4e", 0.336, 0.7366, 0.3709], ["F", "4e", 0.1221, 0.5653, 0.8488], ["F", "4e", 0.1631, 0.0353, 0.9166], ["F", "4e", 0.2623, 0.5997, 0.157], ["F", "4e", 0.394, 0.0449, 0.2332]], "relaxed_in": "r²SCAN+rVV10", "starting_structure": "a measured one from the Crystallography Open Database"}, "values": {"electron_frohlich_coupling": 5.05, "electron_polaron_binding_meV": 256, "electron_polaron_mass_m_e": 5.4, "hole_frohlich_coupling": 7.6, "hole_polaron_binding_meV": null, "hole_polaron_mass_m_e": null, "mean_longitudinal_polar_phonon_meV": 47}, "ground_state": {"method": "r²SCAN+rVV10", "program": "dft", "energy_above_hull_meV_per_atom": 0, "magnetic_order": "none"}, "notes_on_the_results": {"notes": ["ε∞ is 2.46 and ε₀ is 6.74, and 1/ε∞ − 1/ε₀, as a mean over directions, is 0.256. The longitudinal polar modes that screen most lie between 26 and 70 meV.", "Electrons, at a point near k = (0.5, 0.28, 0): the conductivity mass is 1.2, and α uses ⟨√m⟩² = 1.3. Summed over the polar modes, α is 5.05, and with a mean phonon of 47 meV the length √(ħ/2mω) is 8.0 Å. The polaron is bound by 256 meV, and its mass is 5.4. By direction and band, the masses run from about 0.89 to 2.8 or more, so one mass stands for them only roughly.", "Holes, at Γ: the conductivity mass is 2.7, and α uses ⟨√m⟩² = 2.9. Summed over the polar modes, α is 7.60, and with a mean phonon of 47 meV the length √(ħ/2mω) is 5.3 Å. The polaron is bound by 428 meV, and its mass is 110. With the band's anisotropy, the coupling adds to the polaron's mass, to first order, as α = 9.59 would in a round band. By direction and band, the masses run from about 1.4 to 14 or more, so one mass stands for them only roughly. The polaron's binding and mass count as no value, since so strongly coupled a carrier may well trap itself and hop, which a large polaron's model doesn't describe.", "Each band within 0.12 eV of an edge is calculated out to 0.4 Å⁻¹ from it, and interpolated smoothly between the calculated directions. The conductivity mass is from the carriers' mean squared speed in those bands, by Boltzmann's weights. Their kT is set to two fifths of the phonons' energy, so that a parabolic band's current would be carried at that energy.", "For the coupling and the range of masses, a band is taken as a parabola in each direction, which understates α and the polaron's mass where it flattens further out. Where it doesn't reach the phonons' energy, the parabola is fitted where it comes nearest to that, and is rough. In the coupling, a split-off band counts by its Boltzmann factor at 300 K, or is left out if it's over 0.04 eV away and flat in some direction. A polaron's mass is the conductivity mass times the factor that Feynman's whole solution gives for the ellipsoid that best fits its band.", "The remaining notes are on the crystal's structure and ground state.", "Its volume ends 8% smaller than in the measured structure from which it began. The calculation leaves out thermal and zero-point expansion.", "Learned potentials relaxed some other structures of this formula and put them higher, and DFT didn't calculate them, so one may still be lower."]}, "run_times": {"this_property": ["r²SCAN+rVV10 finite-difference Γ-point phonons with their ground state (24 atoms, 32 k-points): 2.1 min on 16 vCPUs (AMD EPYC).", "r²SCAN DFPT permittivity and Born charges with their ground state (24 atoms, 32 k-points, further k-points of its own for the field's response): 19 s on 16 vCPUs (AMD EPYC).", "r²SCAN+rVV10 single point with band energies, 2 runs (24 atoms, 32 k-points): 18 s (bands at 196 k-points) and 22 s (bands at 105 k-points) on 16 vCPUs (AMD EPYC).", "Together these used 50 vCPU-minutes."]}}